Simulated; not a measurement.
{"formula": "C10H10N4", "space_group": "P2_12_12", "property": "refractive index and optical absorption", "method": {"name": "r²SCAN+rVV10 by independent particles, moved to HSE06's gap, without excitons, local fields, phonons or spin–orbit coupling", "program": "dft", "known_error": "In our tests on three crystals of molecules or rare-gas atoms the refractive index was 6 to 9% too high, partly because their relaxed cells are denser than the measured ones."}, "notes": ["Local fields, which are strong in a molecule or a molecular ion, would lower the index most along its bonds, and can halve the birefringence.", "The onsets rest on HSE06's gap, which is too narrow in such crystals, and leave out excitons, which lower a real edge and so take back much of that error, or reverse it. In our two tests, that gap lay 0.3 and 0.4 eV above the measured edge of absorption.", "Coordinates of k are in the reciprocal axes of the conventional cell.", "The remaining notes are on the crystal's structure and ground state.", "In a crystal of molecules, the gap in r²SCAN+rVV10 was typically 35 to 45% narrower than by G₀W₀ in our tests."], "values": {"refractive_index_at_long_wavelengths": 1.79, "electronic_permittivity": 3.21, "refractive_index_at_589_nm": 1.83, "refractive_index_at_589_nm_by_polarisation": {"along a": 1.89, "along b": 2.0, "along c": 1.59}, "birefringence_at_long_wavelengths": 0.363, "birefringence_at_589_nm": 0.41, "abbe_number": 25, "onset_of_direct_absorption_at_1_per_μm_eV": 4.13, "onset_above_band_gap_eV": 0.27, "onset_of_direct_absorption_at_10_per_μm_eV": 4.68, "direct_absorption_at_589_nm_per_μm": 0, "efficiency_of_an_ideal_solar_cell_0.5_μm_thick_by_direct_absorption_percent": 0.0}, "structure": {"cell": {"a": 6.862, "b": 16.7, "c": 3.654}, "sites": [["C", "4c", 0.0143, 0.0441, 0.277], ["C", "4c", 0.0802, 0.8213, 0.192], ["C", "4c", 0.1313, 0.9019, 0.1673], ["C", "4c", 0.1724, 0.4238, 0.9769], ["C", "4c", 0.218, 0.1481, 0.4094], ["H", "4c", 0.073, 0.4398, 0.7556], ["H", "4c", 0.1115, 0.3725, 0.1228], ["H", "4c", 0.185, 0.7765, 0.1035], ["H", "4c", 0.1398, 0.6681, 0.4953], ["H", "4c", 0.1793, 0.4752, 0.1608], ["N", "4c", 0.0911, 0.2049, 0.3154], ["N", "4c", 0.1891, 0.0697, 0.3936]], "relaxed_in": "r²SCAN+rVV10", "starting_structure": "a measured one from the Crystallography Open Database"}, "ground_state": {"method": "r²SCAN+rVV10", "program": "dft", "energy_above_hull_meV_per_atom": 205, "magnetic_order": "none"}, "notes_on_the_results": {"notes": ["Every transition is moved up by 1.18 eV, which makes the least direct gap 4.10 eV, as in HSE06. The band gap in HSE06 is 3.86 eV, and without phonons nothing is absorbed between the two.", "The transition across r²SCAN+rVV10's least direct gap, at a point near k = (0, 0, 0.36), is forbidden or nearly so: its Kane energy 2|p|²/m is under 0.01 eV. The first transition at that point whose mean Kane energy is 1 eV or more lies 0.88 eV higher.", "Some polarisation reaches 1 per μm at 4.12 eV, and at 4.31 eV all of them do, a spread of 0.19 eV. By axis, it is first reached at 4.31 eV along a, 4.12 eV along b and 4.12 eV along c.", "Up to 11 eV, the mean ε₂, smoothed by 0.1 eV, has 6 peaks, of which the lowest in energy and the most prominent are 4.5 at 5.1 eV, 6.2 at 6.4 eV, 3.1 at 7.2 eV and 2.4 at 8.1 eV.", "The remaining notes are on the crystal's structure and ground state.", "Its volume ends 9% smaller and its cell's c ends 6% shorter than in the measured structure from which it began. The calculation leaves out thermal and zero-point expansion."]}, "run_times": {"this_property": ["HSE06 single point with band energies (48 atoms, 30 k-points, bands at 7 k-points): 48 s on 16 vCPUs (Intel Xeon).", "r²SCAN+rVV10 single point with independent-particle optics (48 atoms, 40 k-points, 178 bands, k·p interpolation between the k-points): 28 s on 16 vCPUs (AMD EPYC).", "r²SCAN+rVV10 single point with independent-particle optics (48 atoms, 40 k-points, 1 k-point for the optics, 65 empty bands): 34 s on 16 vCPUs (Intel Xeon).", "Together these used 29 vCPU-minutes."]}}